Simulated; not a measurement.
{"formula": "LiSn3I8", "space_group": "R-3m", "property": "Bader charges", "method": {"name": "r²SCAN+rVV10, with Bader's analysis of the density", "program": "our DFT code", "known_error": "In our tests on over 100 crystals, our DFT code's and VASP's mean charges of an element differed by 0.01 e in the median, and by about 0.3 e at most, in perchlorates, where our DFT code's match a calculation with all the electrons."}, "notes": ["Sites are numbered by element in the order of the structure's list, and are given only where an element's atoms differ by 0.05 e or more.", "A Bader charge is not an oxidation state: in a salt it's usually smaller, and in an alloy it also counts how the atoms share the space.", "Our own script averages the atoms' charges, and gives any maximum of the density on a bond between two like atoms of a non-metal or metalloid to those atoms.", "Electrons between the atoms, as in an electride, count as an atom's unless the density has a maximum there.", "The values leave out spin–orbit coupling."], "caution": "The crystal's structure or ground state is in some doubt; see the notes after the results.", "structure": {"cell": {"a": 8.653, "c": 20.914}, "sites": [["Li", "3a", 0, 0, 0], ["Sn", "9e", 0.5, 0, 0], ["I", "6c", 0, 0, 0.2415], ["I", "18h", 0.1614, 0.8386, 0.0855]], "relaxed_in": "r²SCAN+rVV10", "starting_structure": "a calculated one from the Alexandria database"}, "values": {"mean_charges_e": {"Li": 0.91, "Sn": 0.99, "I": -0.48}, "charges_of_unlike_sites_e": {"I1": -0.41, "I2": -0.51}, "mean_basin_volumes_Å3": {"Li": 4.2, "Sn": 23.6, "I": 47.0}}, "ground_state": {"method": "r²SCAN+rVV10", "program": "our DFT code", "energy_above_hull_meV_per_atom": 21, "magnetic_order": "none"}, "notes_on_the_results": {"notes": ["The remaining notes are on the crystal's structure and ground state.", "The crystal's relaxation began in space group C2/m with 12 atoms in the primitive cell, and ended within 0.03 Å of the higher symmetry of space group R-3m.", "The ground state's Fermi level lies about 0.2 eV below a gap of about 2.2 eV, with 1 hole between them for every 12 atoms.", "In our runs, under 1% of the halogen-rich crystals that began from a measured structure were metals without moments. So the real crystal may distort, split its valences or take moments, and have a gap, though HSE06 seldom opened one in such a metal's own structure."]}, "run_times": {"this_property": ["Our DFT code, r²SCAN+rVV10 single point with Bader charges (12 atoms, 192 k-points): 44 s on 16 vCPUs (Intel Xeon)."]}}